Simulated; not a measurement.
{"material": "amorphous SiO₂/largely crystalline HfO₂ with an oxide layer of 50% Nb and 50% W", "family": "dipole layers between amorphous silica and largely crystalline hafnia", "design": {"dopant": "W", "codopant": "Nb", "share": 50}, "added_cations_1e14_per_cm2": {"Nb": 3.63, "W": 3.63}, "method": "Learned potentials made this structure. NEP89 quenched the two films, and PET-MAD relaxed them, and then, with every mass set to 25 u, melted the middle of the stack at 5000 K, held it at 3200 K for 4.5 ps, cooled it to 1400 K in 9 ps and then to 100 K, and relaxed it. r²SCAN at 500 eV (PAW, Γ point, dipole correction) then relaxed it for up to 12 steps, towards 0.12 eV/Å. Atoms tagged 0 stayed where the potentials put them, and those tagged 2 moved as one body. The undoped stacks' and crystalline oxides' values were calculated beforehand in the DFT code, with the same PAW files. A threshold shift is the vacuum step of a blank, which is the same stack with a layer of HfO₂, less this stack's.", "check_against_measurements": "This method missed its check: for six elements, differences between mean shifts were 0.32 V off, where 0.25 was allowed and predicting no change gives 0.44. That supports a large change's direction, and not its size. The other quantities are unchecked. No measured shift was compared for Nb. No measured shift was compared for W.", "limits": "There is no silicon channel, gate metal or fixed charge, and the layer was put at the interface by hand. The potentials have no explicit long-range electrostatics. PET-MAD's energies favour large dipoles more than r²SCAN's do, so it probably exaggerates differences between layers. The slab's free faces can set its gap. The melt's height is fixed by an assumed volume for each oxide, which the added thickness mostly repeats.", "note": "This is one small glass. Its step scatters from glass to glass by 0.6 to 1.2 V, depending on the layer, so only the mean of many is a prediction. A state's shares are as the DFT code divides it among the atoms, and another division would give other shares.", "zero_of_the_shifts": "The blank only adds HfO₂ to HfO₂, which should shift nothing, yet its vacuum step lies 0.26 ± 0.05 V from that of the stack with no layer, for an unknown cause. So the zero of these shifts is unsure by about that much, and those from the blank were mostly more negative than the measured ones. This layer's mean shift is negative from the blank and positive from the stack with no layer, so the calculation doesn't show which way it moves a threshold.", "threshold_shift_of_all_cells_V": {"mean": -0.251, "standard_error": 0.067, "cells": 125, "mean_from_the_stack_with_no_layer": 0.015}, "r2SCAN": {"vacuum_step_hafnia_less_silica_eV": -1.708, "slab_gap_eV": 2.748, "highest_filled_state_shares": {"O": 0.94, "Si": 0.0, "Hf": 0.05, "Nb": 0.0, "W": 0.0}, "lowest_empty_state_shares": {"O": 0.34, "Si": 0.0, "Hf": 0.03, "Nb": 0.23, "W": 0.4}, "threshold_shift_V": 0.247, "largest_force_left_eV_per_angstrom": 0.094, "dopants": {"Nb": {"effective_coordination_number": 4.35, "oxygen_bond_angstrom": 1.9, "share_of_its_oxygens_on_Si": 0.18, "share_of_its_oxygens_on_Hf": 0.24}, "W": {"effective_coordination_number": 4.44, "oxygen_bond_angstrom": 1.826, "share_of_its_oxygens_on_Si": 0.05, "share_of_its_oxygens_on_Hf": 0.47}}, "Si_O_Si_bridges": 46, "oxygens_on_one_Si": 4, "O_O_bonds": 0}, "structure_from_the_learned_potentials": {"cell_angstrom": [10.5, 10.5, 30.0], "elements": "O Si O O O O O O O O O O O Si Si Si O O Si Si O O O O Si Si O Si Si O Si O Si O O O O Si O Si Si O O O Si O O O O O Si O O O O O O O Si O Si O Si O O Si Si Si Si O O O Hf O O Hf Hf O O O O O O O O O O O O Hf O O O Hf O Hf O O O O O O Hf O Hf O O Hf Hf Hf O O Hf O O O Hf Hf O O O O Hf O Hf Hf O Hf O Hf O Hf O O Hf Hf O O O Hf O O O Hf O O Nb O O O O W O O W Nb O W O O O O Nb O O O O O O O Nb O O W", "tags": "011001110001000011001101111100011001001110000010100101100001111000110011111211222221112122211112112122211122112122221122112121221122211222111212111111111111111111111111111111", "positions_angstrom": [[9.02, 7.674, 5.971], [8.618, 7.413, 11.877], [3.501, 7.914, 10.543], [6.569, 7.898, 8.581], [5.704, 0.952, 7.623], [4.02, 9.438, 12.736], [7.371, 6.419, 12.229], [2.598, 1.343, 10.034], [7.184, 9.766, 6.033], [5.627, 4.313, 5.405], [6.888, 3.154, 7.29], [9.266, 3.814, 12.354], [9.786, 10.264, 5.931], [10.114, 6.482, 6.309], [3.222, 9.884, 6.251], [6.782, 3.162, 5.661], [9.98, 6.837, 12.529], [8.673, 4.979, 16.487], [4.653, 4.762, 6.671], [9.652, 3.538, 5.946], [5.628, 6.056, 10.231], [0.96, 7.212, 10.45], [3.261, 10.345, 7.803], [5.579, 2.665, 9.744], [5.893, 5.848, 11.808], [2.144, 7.923, 9.625], [5.132, 1.507, 12.173], [0.99, 6.673, 11.961], [9.175, 4.836, 8.568], [6.327, 1.685, 5.171], [5.993, 0.391, 6.099], [7.317, 9.854, 10.323], [5.018, 0.197, 13.198], [0.166, 2.249, 5.804], [3.303, 5.57, 6.246], [1.135, 5.064, 11.837], [5.41, 5.811, 7.636], [2.508, 6.942, 6.663], [6.453, 10.003, 12.967], [5.032, 2.903, 11.307], [7.828, 8.685, 9.297], [2.224, 7.022, 8.256], [3.272, 8.268, 6.171], [9.987, 6.098, 7.901], [8.67, 9.215, 6.462], [1.891, 0.118, 5.63], [8.611, 7.606, 10.246], [4.352, 3.371, 7.507], [8.276, 1.115, 12.046], [10.084, 5.055, 5.499], [0.534, 0.724, 6.333], [9.886, 4.394, 9.926], [1.067, 7.062, 5.952], [4.886, 0.671, 14.77], [5.777, 4.207, 11.988], [8.748, 9.251, 8.083], [8.274, 3.358, 5.09], [9.363, 3.619, 7.529], [5.638, 2.512, 8.096], [3.431, 3.222, 11.401], [7.647, 10.122, 11.909], [4.782, 6.793, 12.524], [0.023, 4.029, 11.337], [4.597, 10.316, 5.531], [0.81, 0.624, 7.963], [6.348, 6.304, 8.836], [2.302, 2.061, 11.479], [3.667, 7.932, 12.175], [2.168, 0.381, 8.853], [7.698, 5.417, 8.832], [8.607, 8.934, 12.43], [0.759, 2.579, 11.372], [0.142, 2.265, 19.401], [7.279, 8.835, 21.237], [1.917, 6.315, 19.356], [1.975, 0.769, 24.478], [2.038, 4.918, 20.842], [7.175, 6.035, 20.537], [3.724, 7.168, 24.909], [3.724, 9.975, 24.85], [7.223, 9.977, 24.858], [7.226, 1.918, 24.908], [3.724, 4.726, 24.855], [7.113, 0.846, 20.897], [7.178, 3.588, 21.244], [2.355, 3.459, 19.154], [8.964, 4.772, 22.902], [0.593, 5.767, 15.884], [8.973, 7.494, 23.094], [8.974, 0.772, 24.48], [5.473, 10.02, 22.896], [9.253, 6.437, 18.662], [0.031, 6.14, 20.995], [5.393, 10.207, 20.678], [8.826, 7.596, 15.745], [1.975, 6.02, 24.482], [1.344, 0.688, 18.765], [2.989, 4.577, 16.779], [8.963, 10.021, 22.896], [2.448, 4.55, 14.011], [7.222, 4.728, 24.863], [5.473, 4.772, 22.901], [5.476, 0.77, 24.482], [7.565, 2.385, 17.304], [5.372, 4.745, 20.812], [6.734, 6.919, 17.687], [3.724, 1.916, 24.908], [0.225, 3.356, 23.382], [2.025, 10.357, 20.737], [3.628, 7.503, 19.577], [1.972, 4.768, 22.9], [3.675, 8.842, 21.222], [3.726, 8.606, 23.379], [1.975, 2.241, 23.09], [5.474, 7.493, 23.096], [1.972, 10.016, 22.895], [1.577, 9.802, 17.302], [8.922, 4.912, 20.779], [0.222, 9.976, 24.848], [0.225, 7.168, 24.908], [3.683, 3.697, 21.325], [0.283, 0.948, 21.054], [0.225, 8.605, 23.378], [0.036, 2.958, 17.393], [7.224, 3.361, 23.385], [9.0, 10.285, 20.812], [7.226, 7.17, 24.91], [3.725, 3.357, 23.382], [0.349, 3.616, 21.069], [7.239, 2.224, 19.384], [0.226, 1.917, 24.907], [8.973, 6.022, 24.485], [5.477, 2.244, 23.096], [3.841, 6.183, 21.087], [7.377, 7.708, 19.494], [5.475, 6.021, 24.486], [8.974, 2.245, 23.094], [0.223, 4.726, 24.853], [3.543, 10.43, 17.28], [0.293, 7.612, 19.624], [10.384, 0.729, 13.645], [1.974, 7.49, 23.092], [10.403, 3.208, 14.765], [7.224, 8.61, 23.382], [2.258, 9.745, 15.09], [5.436, 3.298, 19.31], [5.085, 0.662, 16.79], [2.038, 8.86, 19.256], [5.488, 8.53, 19.391], [0.265, 8.89, 21.227], [5.907, 0.68, 18.572], [9.738, 6.601, 16.766], [5.396, 6.866, 15.204], [6.014, 9.417, 16.412], [3.842, 3.836, 18.18], [8.968, 3.155, 16.4], [3.812, 7.668, 17.422], [1.474, 0.751, 14.611], [2.291, 2.152, 15.414], [2.328, 1.184, 12.861], [3.754, 0.805, 20.594], [4.535, 2.536, 17.084], [9.169, 2.197, 13.321], [1.714, 9.467, 9.547], [9.034, 8.854, 19.354], [4.495, 5.445, 18.827], [8.893, 3.593, 19.334], [9.014, 1.094, 19.238], [0.427, 8.014, 17.443], [2.202, 7.414, 12.758], [1.597, 4.081, 15.387], [8.03, 2.362, 14.722], [0.406, 0.467, 16.169], [5.462, 7.708, 16.674]]}, "structure_after_r2SCAN": {"cell_angstrom": [10.5, 10.5, 30.0], "elements": "O Si O O O O O O O O O O O Si Si Si O O Si Si O O O O Si Si O Si Si O Si O Si O O O O Si O Si Si O O O Si O O O O O Si O O O O O O O Si O Si O Si O O Si Si Si Si O O O Hf O O Hf Hf O O O O O O O O O O O O Hf O O O Hf O Hf O O O O O O Hf O Hf O O Hf Hf Hf O O Hf O O O Hf Hf O O O O Hf O Hf Hf O Hf O Hf O Hf O O Hf Hf O O O Hf O O O Hf O O Nb O O O O W O O W Nb O W O O O O Nb O O O O O O O Nb O O W", "tags": "011001110001000011001101111100011001001110000010100101100001111000110011111211222221112122211112112122211122112122221122112121221122211222111212111111111111111111111111111111", "positions_angstrom": [[9.02, 7.674, 5.971], [8.615, 7.406, 11.859], [3.495, 7.868, 10.493], [6.569, 7.898, 8.581], [5.704, 0.952, 7.623], [4.05, 9.427, 12.608], [7.358, 6.441, 12.236], [2.595, 1.38, 9.993], [7.184, 9.766, 6.033], [5.627, 4.313, 5.405], [6.888, 3.154, 7.29], [9.308, 3.827, 12.338], [9.786, 10.264, 5.931], [10.114, 6.482, 6.309], [3.222, 9.884, 6.251], [6.782, 3.162, 5.661], [9.973, 6.815, 12.504], [8.88, 4.729, 16.222], [4.653, 4.762, 6.671], [9.652, 3.538, 5.946], [5.635, 6.048, 10.232], [0.93, 7.246, 10.431], [3.261, 10.345, 7.803], [5.622, 2.686, 9.729], [5.894, 5.845, 11.809], [2.131, 7.927, 9.606], [5.145, 1.518, 12.099], [0.983, 6.701, 11.934], [9.175, 4.836, 8.568], [6.327, 1.685, 5.171], [5.993, 0.391, 6.099], [7.315, 9.84, 10.265], [5.044, 0.175, 13.058], [0.166, 2.249, 5.804], [3.303, 5.57, 6.246], [1.176, 5.096, 11.818], [5.41, 5.811, 7.636], [2.508, 6.942, 6.663], [6.489, 10.011, 12.851], [5.059, 2.931, 11.27], [7.834, 8.662, 9.276], [2.224, 7.022, 8.256], [3.272, 8.268, 6.171], [9.987, 6.098, 7.901], [8.67, 9.215, 6.462], [1.891, 0.118, 5.63], [8.605, 7.582, 10.229], [4.352, 3.371, 7.507], [8.363, 1.091, 11.887], [10.084, 5.055, 5.499], [0.534, 0.724, 6.333], [9.923, 4.399, 9.909], [1.067, 7.062, 5.952], [4.94, 0.557, 14.643], [5.798, 4.209, 11.994], [8.748, 9.251, 8.083], [8.274, 3.358, 5.09], [9.363, 3.619, 7.529], [5.638, 2.512, 8.096], [3.462, 3.262, 11.312], [7.695, 10.114, 11.82], [4.755, 6.777, 12.498], [0.054, 4.07, 11.325], [4.597, 10.316, 5.531], [0.81, 0.624, 7.963], [6.348, 6.304, 8.836], [2.348, 2.094, 11.435], [3.664, 7.914, 12.112], [2.168, 0.381, 8.853], [7.698, 5.417, 8.832], [8.644, 8.937, 12.379], [0.788, 2.607, 11.408], [0.356, 1.982, 19.142], [7.498, 8.54, 20.948], [2.135, 6.035, 19.069], [2.199, 0.472, 24.183], [2.272, 4.642, 20.556], [7.405, 5.753, 20.253], [3.948, 6.871, 24.614], [3.948, 9.678, 24.555], [7.447, 9.68, 24.563], [7.45, 1.622, 24.613], [3.949, 4.429, 24.56], [7.343, 0.555, 20.65], [7.402, 3.297, 20.953], [2.592, 3.226, 18.854], [9.189, 4.475, 22.607], [0.792, 5.56, 15.577], [9.197, 7.197, 22.799], [9.198, 0.475, 24.185], [5.697, 9.723, 22.601], [9.472, 6.163, 18.376], [0.246, 5.862, 20.705], [5.618, 9.915, 20.386], [9.008, 7.352, 15.453], [2.199, 5.723, 24.187], [1.574, 0.426, 18.508], [3.29, 4.413, 16.501], [9.188, 9.724, 22.601], [2.685, 4.266, 13.773], [7.446, 4.431, 24.568], [5.698, 4.475, 22.606], [5.7, 0.474, 24.187], [7.749, 2.131, 17.082], [5.596, 4.492, 20.528], [6.995, 6.653, 17.394], [3.948, 1.619, 24.613], [0.449, 3.06, 23.087], [2.255, 10.064, 20.453], [3.852, 7.213, 19.268], [2.196, 4.471, 22.605], [3.891, 8.556, 20.915], [3.95, 8.309, 23.084], [2.199, 1.944, 22.795], [5.699, 7.196, 22.802], [2.196, 9.72, 22.6], [1.741, 9.548, 17.036], [9.148, 4.632, 20.493], [0.446, 9.679, 24.553], [0.449, 6.871, 24.613], [3.917, 3.422, 21.026], [0.502, 0.66, 20.787], [0.449, 8.308, 23.083], [0.28, 2.738, 17.17], [7.449, 3.065, 23.09], [9.222, 10.001, 20.529], [7.45, 6.873, 24.615], [3.949, 3.06, 23.087], [0.571, 3.336, 20.786], [7.45, 1.949, 19.153], [0.45, 1.62, 24.612], [9.197, 5.725, 24.19], [5.701, 1.947, 22.801], [4.051, 5.916, 20.816], [7.604, 7.421, 19.211], [5.7, 5.724, 24.191], [9.199, 1.948, 22.799], [0.447, 4.429, 24.558], [3.74, 10.083, 17.072], [0.515, 7.327, 19.334], [10.514, 0.551, 13.412], [2.198, 7.194, 22.797], [10.653, 2.963, 14.574], [7.448, 8.314, 23.087], [2.35, 9.612, 14.89], [5.688, 3.075, 19.003], [5.26, 0.361, 16.589], [2.255, 8.574, 18.942], [5.716, 8.233, 19.094], [0.499, 8.598, 20.934], [6.111, 0.391, 18.37], [9.919, 6.354, 16.474], [5.699, 6.531, 14.928], [6.187, 9.155, 16.102], [4.082, 3.601, 17.9], [9.177, 2.897, 16.221], [4.066, 7.332, 17.116], [1.538, 0.636, 14.481], [2.448, 1.958, 15.348], [2.433, 1.186, 12.779], [3.977, 0.518, 20.341], [4.679, 2.227, 16.876], [9.365, 2.096, 13.127], [1.728, 9.48, 9.569], [9.251, 8.581, 19.068], [4.744, 5.212, 18.584], [9.11, 3.319, 19.047], [9.23, 0.82, 18.971], [0.611, 7.762, 17.15], [2.195, 7.445, 12.723], [1.848, 3.883, 15.18], [8.264, 2.123, 14.569], [0.483, 0.276, 15.997], [5.712, 7.414, 16.376]]}, "run_times": ["melt and quench of 2 cells with the learned potential PET-MAD, 64 runs (174 atoms): 2,181 to 5,642 s each on 4 vCPUs (AMD EPYC, Intel Xeon).", "r²SCAN relaxation, 128 runs (174 atoms): 111 to 949 s each on 16 vCPUs (AMD EPYC, Intel Xeon).", "HSE06 single point, 4 runs (174 atoms): 442 to 530 s each on 16 vCPUs (AMD EPYC)."]}